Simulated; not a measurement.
{"fragment": "CH2C", "formula": "C2H2", "face": "Rh(211)", "about": "Part of a network of reactions for the thermal atomic layer deposition of Rh on itself. The slab was cut from the crystal at rev-vdW-DF2's lattice (a = 3.811 Å), and is 8.4 Å thick, with its lowest 50% of atoms held. It has (111) terraces three atoms wide, between (100) steps. In rev-vdW-DF2's tests of this slab with Cl, CO and an adatom, a finer k-mesh than the energies' moved an energy of adsorption by up to 0.02 eV (1.3%), a wider cell (where the site was the same) by 0.006 eV (0.4%), and more held layers by 0.03 eV (1.7%), where the percentages are of those energies' mean size. The clean slab has no moment in rev-vdW-DF2, but r²SCAN+rVV10 has a magnetic state that is 2 meV an atom lower, which isn't used.", "method": "Plane-wave PAW DFT. rev-vdW-DF2 made the structures and vibrations, from starts that learned potentials proposed, and r²SCAN+rVV10, optB88-vdW and RPBE are single points on those structures. optB88-vdW is close kin to rev-vdW-DF2, so their agreement shows little, and RPBE has no dispersion, so it binds large fragments too weakly. A star marks what is adsorbed. Each fragment is alone in its cell on a clean face, where a film that grows is crowded and rough. Energies are electronic, with no zero-point energy unless they say so. The slab is Rh72, with its lowest 36 atoms held, in a cell of 1.07 nm² by 25 Å, with a dipole correction. Its k-mesh is 2×2 shifted for structures and 3×3 for energies, which are extrapolated from a Gaussian smearing of 0.2 eV. Each energy had a search for lower electronic states. rev-vdW-DF2's also tested for a magnet, and the other methods have spin only where it found one. Free molecules and solids were relaxed in rev-vdW-DF2 too, in cells and meshes of their own, and each method has one cutoff for them and the slab. Atoms count as bonded within 1.22 times the sum of their covalent radii plus 0.1 Å, and hollows of different stacking aren't told apart. Wavenumbers are with the slab held still, so by the reduced mass the stretch of a bond to one of its atoms is too low, by up to about half where that atom is much the lighter.", "search": "The learned potential PET-MAD relaxed 40 starts, which were made by docking it at random sites. It then tried 16 changes to the lowest. Another learned potential relaxed 96 more starts. DFT relaxed 5 of the proposed structures.", "known_errors": ["Against 9 binding energies of H, O and small molecules on Ru, Rh and Ir, derived from measurements, the mean absolute error was 0.33 eV (29% of the mean size) in rev-vdW-DF2, 0.49 (43%) in r²SCAN+rVV10, 0.33 (29%) in optB88-vdW and 0.29 (25%) in RPBE. In rev-vdW-DF2, all of them were too strong. RPBE's error is mostly that of NH₃ and two alkanes, which it binds too weakly or not at all. In rev-vdW-DF2, 7 differences between them of over 0.2 eV (0.61 on average) were 25% off, and 100% had the right sign. So rev-vdW-DF2 missed our pass mark (0.2 eV and 25%, with differences under 50% off and 85% right in sign). Trends between faces are barely tested. No measured case had a halogen, a precursor or a large ligand, or was on Mo or a compound.", "A random 75 early fragments were searched again, about three times as hard and from another seed. In rev-vdW-DF2 that found a state over 0.1 eV lower (3% of a mean formation energy) in 6 of them, by at most 0.8 eV. The larger ones among them had had about 50 to 65 starts on PET-MAD, where later ones have 112."], "formation_energy_eV": {"reaction": "2 CH4(g) → CH2C* + 3 H2(g)", "rev-vdW-DF2": 1.44, "r²SCAN+rVV10": 1.5, "optB88-vdW": 1.54, "RPBE": 2.3, "range": "0.86 eV, 51% of their mean size (0.10 eV without RPBE)", "signs": "agree"}, "in_rev-vdW-DF2": {"bonded": "C to 3 Rh; C to 1 Rh", "bonds_to_the_slab_Å": {"C1–Rh(s)": [2.0, 2.01, 2.01], "C2–Rh(s)": [2.19]}, "own_bonds_Å": {"C1–C2": 1.44, "C2–H3": 1.12, "C2–H4": 1.1}, "bader_charge_e": -0.38, "bader_charges_e": {"C1": -0.32, "C2": -0.16, "H3": 0.03, "H4": 0.07}, "work_function_eV": {"clean": 5.15, "with_it": 4.93}, "d_band_centre_of_the_bonded_atoms_when_clean_eV": -1.8, "largest_move_of_a_slab_atom_Å": 0.15, "wavenumbers_cm-1": "125 328 358 405 449 482 879 935 1129 1343 2757 2943", "poses_and_their_eV_above_it_on_the_structures_mesh": [["C to 3 Rh; C to 1 Rh", 0.0], ["C to 4 Rh; C to 1 Rh", 0.02], ["C to 3 Rh; C to 1 Rh", 0.07], ["C to 4 Rh; C to 1 Rh", 0.19]], "structure_Å": "C1 0.00 0.00 0.08; C2 -0.76 -0.55 1.18; H3 -0.26 -1.38 1.74; H4 -1.21 0.17 1.89; Rh(s) -1.21 0.64 -1.39; Rh(s) 0.91 -1.11 -1.31; Rh(s) 1.23 1.45 -0.58; Rh(s) -2.55 -1.13 0.06"}, "run_times": ["a search for a fragment's poses with the learned potential PET-MAD (76 atoms): 163 s on 16 vCPUs (Intel Xeon).", "relaxations with a learned potential, and not DFT (76 atoms): 22 s on one shared H100.", "rev-vdW-DF2 relaxation of a slab, 6 runs (72 to 76 atoms): 34 to 208 s each on 16 vCPUs (AMD EPYC, Intel Xeon).", "rev-vdW-DF2 single point on a slab, with a search for lower electronic states, 4 runs (72 to 76 atoms): 25 to 485 s each on 16 vCPUs (AMD EPYC, Intel Xeon).", "r²SCAN+rVV10 single point on a slab, with a search for lower electronic states, 2 runs (72 to 76 atoms): 122 to 458 s each on 16 vCPUs (AMD EPYC, Intel Xeon).", "optB88-vdW single point on a slab, with a search for lower electronic states, 2 runs (72 to 76 atoms): 38 to 54 s each on 16 vCPUs (AMD EPYC).", "RPBE single point on a slab, with a search for lower electronic states, 2 runs (72 to 76 atoms): 29 to 46 s each on 16 vCPUs (AMD EPYC).", "rev-vdW-DF2 force constants of an adsorbate by finite differences in the DFT code (76 atoms): 955 s on 16 vCPUs (Intel Xeon)."]}